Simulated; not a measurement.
{"formula": "GdB12", "space_group": "Fm-3m", "property": "Bader charges", "method": {"name": "r²SCAN, with Bader's analysis of the density", "program": "our DFT code", "known_error": "In our tests on over 100 crystals, our DFT code's and VASP's mean charges of an element differed by 0.01 e in the median, and by about 0.3 e at most, in perchlorates, where our DFT code's match a calculation with all the electrons."}, "notes": ["A Bader charge is not an oxidation state: in a salt it's usually smaller, and in an alloy it also counts how the atoms share the space.", "Our own script averages the atoms' charges, and gives any maximum of the density on a bond between two like atoms of a non-metal or metalloid to those atoms.", "Electrons between the atoms, as in an electride, count as an atom's unless the density has a maximum there.", "The remaining notes are on the crystal's structure and ground state.", "r²SCAN can choose the wrong magnetic order in a metal."], "values": {"mean_charges_e": {"Gd": 1.73, "B": -0.14}, "mean_basin_volumes_Å3": {"Gd": 13.8, "B": 7.7}}, "structure": {"cell": {"a": 7.509}, "sites": [["Gd", "4a", 0, 0, 0], ["B", "48i", 0.5, 0.1688, 0.1688]], "relaxed_in": "r²SCAN", "starting_structure": "a calculated one from the Materials Project"}, "ground_state": {"method": "r²SCAN", "program": "our DFT code", "energy_above_hull_meV_per_atom": 14, "magnetic_order": "antiferromagnetic"}, "run_times": {"this_property": ["Our DFT code, r²SCAN single point with Bader charges (26 atoms, 500 k-points, spin-polarised): 21 s on 16 vCPUs (AMD EPYC)."]}}